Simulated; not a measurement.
{"material": "amorphous SiO₂/largely crystalline HfO₂ with an oxide layer of 75% Li and 25% Ca", "family": "dipole layers between amorphous silica and largely crystalline hafnia", "design": {"dopant": "Li", "codopant": "Ca", "share": 25}, "added_cations_1e14_per_cm2": {"Ca": 1.81, "Li": 5.44}, "method": "Learned potentials made this structure. NEP89 quenched the two films, and PET-MAD relaxed them, and then, with every mass set to 25 u, melted the middle of the stack at 5000 K, held it at 3200 K for 4.5 ps, cooled it to 1400 K in 9 ps and then to 100 K, and relaxed it. r²SCAN at 500 eV (PAW, Γ point, dipole correction) then relaxed it for up to 12 steps, towards 0.12 eV/Å. Atoms tagged 0 stayed where the potentials put them, and those tagged 2 moved as one body. The undoped stacks' and crystalline oxides' values were calculated beforehand in the DFT code, with the same PAW files. A threshold shift is the vacuum step of a blank, which is the same stack with a layer of HfO₂, less this stack's.", "check_against_measurements": "This method missed its check: for six elements, differences between mean shifts were 0.32 V off, where 0.25 was allowed and predicting no change gives 0.44. That supports a large change's direction, and not its size. The other quantities are unchecked. No measured shift was compared for Ca. No measured shift was compared for Li.", "limits": "There is no silicon channel, gate metal or fixed charge, and the layer was put at the interface by hand. The potentials have no explicit long-range electrostatics. PET-MAD's energies favour large dipoles more than r²SCAN's do, so it probably exaggerates differences between layers. The slab's free faces can set its gap. The melt's height is fixed by an assumed volume for each oxide, which the added thickness mostly repeats.", "note": "This is one small glass. Its step scatters from glass to glass by 0.6 to 1.2 V, depending on the layer, so only the mean of many is a prediction. A state's shares are as the DFT code divides it among the atoms, and another division would give other shares.", "zero_of_the_shifts": "The blank only adds HfO₂ to HfO₂, which should shift nothing, yet its vacuum step lies 0.26 ± 0.05 V from that of the stack with no layer, for an unknown cause. So the zero of these shifts is unsure by about that much, and those from the blank were mostly more negative than the measured ones.", "threshold_shift_of_all_cells_V": {"mean": -0.872, "standard_error": 0.086, "cells": 127, "mean_from_the_stack_with_no_layer": -0.613}, "r2SCAN": {"vacuum_step_hafnia_less_silica_eV": -0.116, "slab_gap_eV": 4.216, "highest_filled_state_shares": {"O": 0.95, "Si": 0.0, "Hf": 0.05, "Li": 0.0, "Ca": 0.0}, "lowest_empty_state_shares": {"O": 0.6, "Si": 0.13, "Hf": 0.18, "Li": 0.05, "Ca": 0.04}, "threshold_shift_V": -1.586, "largest_force_left_eV_per_angstrom": 0.097, "dopants": {"Ca": {"effective_coordination_number": 4.62, "oxygen_bond_angstrom": 2.35, "share_of_its_oxygens_on_Si": 0.36, "share_of_its_oxygens_on_Hf": 0.64}, "Li": {"effective_coordination_number": 3.16, "oxygen_bond_angstrom": 1.931, "share_of_its_oxygens_on_Si": 0.3, "share_of_its_oxygens_on_Hf": 0.8}}, "Si_O_Si_bridges": 46, "oxygens_on_one_Si": 4, "O_O_bonds": 0}, "structure_from_the_learned_potentials": {"cell_angstrom": [10.5, 10.5, 28.0], "elements": "O O O O O Si Si Si Si O Si Si O O O O O O O O Si Si O O Si Si O O O O Si O O Si Si O O Si O O Si Si Si Si O Si O O O O O O Si Si O O O Si O O O O O Si O O O O O Si O O Hf O Hf Hf Hf Hf O O O O O O O O O O O Hf O O O O O O O O O O O O O O Hf Hf Hf O O O O O Hf Hf Hf O O O O O Hf Hf Hf Hf Hf Hf O Hf O Hf Hf O O O O O Hf Hf O O Hf O O O Li Li O Li Ca O O O Li O Li Li Ca", "tags": "0110100111100100111001010110001111000011111110111000011100000000001110012211112111212112212221211212122112122121212112121221222211221111212221121111111111111", "positions_angstrom": [[1.5, 6.109, 8.805], [10.023, 1.916, 12.11], [9.544, 9.628, 11.92], [9.453, 1.032, 5.478], [1.557, 9.428, 12.336], [4.208, 8.184, 6.484], [9.647, 2.476, 6.273], [9.481, 6.202, 11.807], [0.373, 8.729, 11.608], [3.852, 9.22, 10.777], [7.627, 3.922, 9.728], [3.072, 6.487, 8.672], [7.533, 4.379, 8.175], [0.041, 7.284, 12.369], [8.498, 3.562, 5.86], [2.8, 2.696, 7.798], [2.43, 1.576, 10.177], [1.277, 3.563, 11.27], [5.698, 7.389, 11.436], [9.347, 2.106, 7.836], [7.524, 4.675, 6.588], [10.191, 3.412, 11.493], [7.769, 8.031, 7.917], [2.66, 1.6, 12.782], [6.704, 9.218, 7.947], [0.2, 7.009, 9.168], [7.985, 6.513, 12.345], [3.265, 4.152, 5.713], [8.193, 6.123, 6.204], [9.105, 8.671, 5.677], [2.548, 2.563, 11.489], [3.854, 3.556, 11.597], [9.216, 0.669, 9.956], [6.469, 1.751, 11.547], [9.963, 10.041, 5.99], [0.976, 9.902, 5.47], [5.645, 8.907, 6.762], [2.952, 1.328, 8.662], [7.701, 0.906, 12.14], [9.844, 4.719, 12.469], [6.52, 6.059, 11.776], [4.072, 7.69, 11.431], [9.17, 0.636, 11.559], [4.835, 3.789, 12.895], [9.661, 6.218, 10.178], [2.338, 2.895, 6.241], [6.031, 2.675, 12.794], [3.5, 6.702, 10.247], [6.88, 5.114, 10.519], [3.351, 7.867, 7.837], [0.69, 3.065, 6.109], [9.98, 10.101, 7.612], [4.397, 5.188, 6.351], [4.918, 10.195, 10.049], [6.001, 9.214, 9.398], [5.606, 5.216, 12.834], [5.934, 4.643, 6.148], [2.359, 10.478, 6.086], [3.961, 5.355, 7.92], [3.424, 9.337, 5.664], [2.252, 0.192, 7.718], [2.692, 1.472, 5.491], [4.458, 0.77, 8.926], [8.807, 7.499, 6.81], [10.143, 7.243, 7.674], [4.354, 6.725, 5.737], [0.547, 8.364, 10.011], [9.151, 3.615, 10.259], [6.815, 2.563, 10.176], [9.003, 0.622, 8.394], [7.481, 0.161, 7.964], [3.589, 7.71, 12.952], [3.98, 5.032, 22.101], [5.13, 3.281, 22.526], [9.06, 9.332, 15.898], [3.011, 1.811, 14.845], [0.309, 7.072, 17.162], [10.475, 1.611, 15.698], [10.38, 3.29, 22.53], [1.679, 10.328, 18.925], [4.212, 5.055, 16.785], [1.569, 3.292, 18.798], [2.688, 3.288, 22.476], [10.18, 7.599, 15.263], [5.45, 5.032, 20.712], [6.726, 4.95, 16.844], [9.306, 0.596, 17.072], [5.449, 8.534, 20.709], [10.376, 10.29, 22.524], [5.422, 10.412, 16.415], [7.935, 10.288, 22.475], [7.977, 8.538, 20.518], [5.451, 1.535, 20.707], [10.399, 10.381, 14.771], [2.685, 10.285, 22.472], [6.645, 1.727, 16.716], [1.529, 5.288, 16.716], [2.729, 1.54, 20.517], [3.976, 6.9, 18.545], [2.727, 8.539, 20.512], [4.176, 1.93, 16.535], [5.127, 10.284, 22.522], [5.125, 6.782, 22.524], [4.016, 3.308, 18.653], [5.497, 6.642, 17.311], [1.315, 10.29, 20.999], [2.778, 1.547, 18.321], [7.978, 5.036, 20.52], [10.376, 6.787, 22.526], [4.098, 10.278, 18.014], [7.933, 6.791, 22.475], [1.817, 1.211, 16.549], [6.569, 3.284, 21.0], [5.42, 3.366, 17.257], [1.319, 3.291, 21.001], [9.155, 3.16, 18.336], [6.866, 6.716, 18.781], [7.98, 1.54, 20.519], [5.255, 8.3, 16.291], [7.937, 3.288, 22.477], [2.77, 5.063, 18.354], [3.978, 8.533, 22.098], [9.228, 8.537, 22.103], [8.065, 4.861, 18.391], [6.565, 6.784, 21.0], [9.231, 5.037, 22.104], [2.684, 6.789, 22.468], [3.983, 1.534, 22.1], [1.435, 6.792, 18.9], [7.961, 1.481, 18.327], [6.566, 10.286, 21.0], [0.2, 8.539, 20.713], [1.328, 3.013, 14.859], [6.688, 3.242, 18.863], [7.223, 9.914, 15.479], [4.112, 10.472, 14.834], [9.232, 1.539, 22.104], [2.859, 8.721, 18.405], [0.201, 1.543, 20.713], [2.729, 5.034, 20.515], [1.314, 6.788, 20.997], [6.893, 10.338, 18.78], [4.069, 3.555, 14.299], [0.199, 5.038, 20.711], [7.553, 1.785, 14.989], [3.058, 10.342, 12.165], [9.332, 8.374, 17.614], [7.866, 8.609, 18.738], [1.591, 8.634, 14.424], [1.933, 8.315, 16.708], [5.332, 0.646, 11.292], [9.067, 2.843, 15.163], [0.179, 4.029, 17.86], [9.504, 5.517, 17.229], [4.685, 8.544, 14.316], [2.854, 4.701, 15.432], [10.12, 4.73, 14.964]]}, "structure_after_r2SCAN": {"cell_angstrom": [10.5, 10.5, 28.0], "elements": "O O O O O Si Si Si Si O Si Si O O O O O O O O Si Si O O Si Si O O O O Si O O Si Si O O Si O O Si Si Si Si O Si O O O O O O Si Si O O O Si O O O O O Si O O O O O Si O O Hf O Hf Hf Hf Hf O O O O O O O O O O O Hf O O O O O O O O O O O O O O Hf Hf Hf O O O O O Hf Hf Hf O O O O O Hf Hf Hf Hf Hf Hf O Hf O Hf Hf O O O O O Hf Hf O O Hf O O O Li Li O Li Ca O O O Li O Li Li Ca", "tags": "0110100111100100111001010110001111000011111110111000011100000000001110012211112111212112212221211212122112122121212112121221222211221111212221121111111111111", "positions_angstrom": [[1.5, 6.109, 8.805], [10.049, 1.952, 12.072], [9.499, 9.604, 11.782], [9.453, 1.032, 5.478], [1.526, 9.536, 12.215], [4.208, 8.184, 6.484], [9.647, 2.476, 6.273], [9.471, 6.261, 11.758], [0.378, 8.78, 11.497], [3.846, 9.214, 10.775], [7.602, 3.936, 9.731], [3.072, 6.487, 8.672], [7.533, 4.379, 8.175], [0.067, 7.33, 12.278], [8.498, 3.562, 5.86], [2.8, 2.696, 7.798], [2.386, 1.616, 10.125], [1.261, 3.638, 11.165], [5.666, 7.382, 11.465], [9.347, 2.106, 7.836], [7.524, 4.675, 6.588], [10.189, 3.454, 11.451], [7.769, 8.031, 7.917], [2.551, 1.629, 12.661], [6.704, 9.218, 7.947], [0.207, 7.014, 9.15], [7.977, 6.532, 12.334], [3.265, 4.152, 5.713], [8.193, 6.123, 6.204], [9.105, 8.671, 5.677], [2.509, 2.615, 11.411], [3.844, 3.57, 11.581], [9.222, 0.729, 9.944], [6.472, 1.748, 11.531], [9.963, 10.041, 5.99], [0.976, 9.902, 5.47], [5.645, 8.907, 6.762], [2.952, 1.328, 8.662], [7.725, 0.944, 12.126], [9.839, 4.777, 12.392], [6.5, 6.06, 11.795], [4.039, 7.682, 11.419], [9.193, 0.655, 11.549], [4.806, 3.768, 12.899], [9.624, 6.264, 10.132], [2.338, 2.895, 6.241], [6.025, 2.664, 12.791], [3.516, 6.687, 10.226], [6.858, 5.131, 10.521], [3.351, 7.867, 7.837], [0.69, 3.065, 6.109], [9.98, 10.101, 7.612], [4.397, 5.188, 6.351], [4.905, 10.184, 10.05], [5.991, 9.206, 9.39], [5.604, 5.188, 12.85], [5.934, 4.643, 6.148], [2.359, 10.478, 6.086], [3.961, 5.355, 7.92], [3.424, 9.337, 5.664], [2.252, 0.192, 7.718], [2.692, 1.472, 5.491], [4.458, 0.77, 8.926], [8.807, 7.499, 6.81], [10.143, 7.243, 7.674], [4.354, 6.725, 5.737], [0.578, 8.392, 9.921], [9.127, 3.638, 10.234], [6.783, 2.578, 10.166], [9.003, 0.622, 8.394], [7.481, 0.161, 7.964], [3.472, 7.683, 12.899], [3.457, 5.076, 21.756], [4.607, 3.325, 22.181], [8.656, 9.462, 15.582], [2.743, 1.761, 14.69], [-0.188, 7.209, 16.912], [10.132, 1.727, 15.31], [9.857, 3.334, 22.185], [1.184, 10.356, 18.587], [3.68, 5.124, 16.437], [1.065, 3.328, 18.46], [2.165, 3.332, 22.132], [9.759, 7.72, 14.993], [4.928, 5.076, 20.367], [6.237, 5.034, 16.478], [8.915, 0.758, 16.694], [4.926, 8.578, 20.365], [9.854, 10.333, 22.18], [5.144, 10.471, 16.372], [7.412, 10.332, 22.131], [7.454, 8.581, 20.173], [4.928, 1.579, 20.362], [9.981, 10.507, 14.393], [2.162, 10.329, 22.128], [6.305, 1.884, 16.304], [0.993, 5.357, 16.395], [2.206, 1.584, 20.173], [3.489, 6.905, 18.281], [2.204, 8.583, 20.168], [3.834, 1.791, 16.412], [4.604, 10.328, 22.178], [4.602, 6.826, 22.18], [3.523, 3.394, 18.279], [4.971, 6.673, 17.009], [0.792, 10.334, 20.655], [2.32, 1.559, 18.038], [7.455, 5.08, 20.176], [9.853, 6.83, 22.181], [3.653, 10.304, 17.858], [7.41, 6.834, 22.131], [1.421, 1.204, 16.234], [6.046, 3.328, 20.655], [4.925, 3.445, 16.859], [0.796, 3.334, 20.657], [8.667, 3.272, 18.024], [6.363, 6.766, 18.455], [7.457, 1.584, 20.174], [4.772, 8.388, 16.141], [7.414, 3.332, 22.132], [2.263, 5.102, 18.018], [3.455, 8.577, 21.754], [8.705, 8.581, 21.759], [7.526, 4.956, 18.057], [6.042, 6.828, 20.656], [8.708, 5.08, 21.76], [2.161, 6.833, 22.124], [3.46, 1.578, 21.756], [0.936, 6.826, 18.585], [7.546, 1.622, 17.942], [6.043, 10.329, 20.655], [-0.323, 8.583, 20.369], [1.106, 3.097, 14.595], [6.176, 3.306, 18.494], [6.781, 9.839, 15.223], [3.723, 10.457, 14.571], [8.709, 1.583, 21.76], [2.435, 8.762, 18.122], [-0.322, 1.587, 20.369], [2.206, 5.078, 20.171], [0.791, 6.832, 20.652], [6.356, 10.42, 18.2], [4.049, 3.461, 14.295], [-0.324, 5.082, 20.367], [7.14, 2.199, 14.584], [3.156, 10.297, 12.419], [8.892, 8.553, 17.332], [7.348, 8.639, 18.363], [1.289, 8.694, 14.277], [1.499, 8.353, 16.445], [5.353, 0.629, 11.284], [8.762, 3.017, 14.81], [-0.329, 4.17, 17.622], [8.993, 5.671, 16.986], [4.465, 8.65, 14.243], [2.301, 4.658, 15.127], [9.768, 4.92, 14.801]]}, "run_times": ["melt and quench of 2 cells with the learned potential PET-MAD, 64 runs (157 atoms): 1,968 to 5,883 s each on 4 vCPUs (AMD EPYC, Intel Xeon).", "r²SCAN relaxation, 127 runs (157 atoms): 94 to 970 s each on 16 vCPUs (AMD EPYC, Intel Xeon).", "HSE06 single point, 4 runs (157 atoms): 369 to 795 s each on 16 vCPUs (AMD EPYC, Intel Xeon)."]}